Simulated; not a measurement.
{"formula": "LaAc3Cr4O12", "space_group": "Pm", "property": "relaxed structure and formation energy", "method": {"name": "r²SCAN+U (U = 1 eV on Cr)", "program": "dft", "known_error": "On oxides and halides with a U in our tests, it missed measured formation enthalpies by 0.03 eV per atom and volumes by 1% on average."}, "notes": ["A learned potential took the relaxation's first steps, and DFT finished it. No distortion of lower symmetry was looked for, except any that an order of spins or orbitals brings, so the crystal may be unstable against one.", "The values with spin–orbit coupling rest on a further run, with no atom moved and the spins started along c. All the others leave it out.", "The hull is built from a list of measured and predicted phases of these elements, in the same method. Most of those were relaxed by a learned potential and then loosely by DFT, which in a few left the potential's cell as it was.", "The energies of the metals with a U, and of O₂, F₂ and Cl₂, each have a shift that is fitted to measured formation enthalpies.", "A label such as Cr1 counts that element's sites, in the structure's order.", "The formation energy is relative to double hcp La, Cr's fitted energy, fcc Ac and O₂'s fitted energy.", "Our list of phases has no other structure of this formula, so none was compared.", "Actinium has no stable isotope, so this crystal is radioactive.", "In our tests on oxides, the gap in r²SCAN with a U missed measured ones by 0.5 eV on average, and was about as often too wide as too narrow.", "r²SCAN+U can choose the wrong magnetic order, or give one to a crystal that really has none."], "caution": "Some of these results are doubtful; see the notes after them.", "structure": {"cell": {"a": 5.553, "b": 7.842, "c": 5.584, "beta": 90.31}, "sites": [["La", "1a", 0.0089, 0, 0.0008], ["Cr", "2c", 0.0176, 0.2481, 0.5006], ["Cr", "2c", 0.5174, 0.2481, 0.0012], ["Ac", "1a", 0.5136, 0, 0.5021], ["Ac", "1b", 0.0215, 0.5, 0.0015], ["Ac", "1b", 0.5219, 0.5, 0.4972], ["O", "1a", 0.0039, 0, 0.4439], ["O", "1a", 0.5419, 0, 0.0437], ["O", "1b", 0.0319, 0.5, 0.5436], ["O", "1b", 0.502, 0.5, 0.9571], ["O", "2c", 0.2552, 0.2147, 0.7631], ["O", "2c", 0.2755, 0.2641, 0.2589], ["O", "2c", 0.7627, 0.2314, 0.746], ["O", "2c", 0.7741, 0.2788, 0.2446]], "relaxed_in": "r²SCAN+U (U = 1 eV on Cr)", "before_relaxation": {"source": "a guess, made by putting other elements into another crystal's structure, and relaxing or resizing it with learned potentials", "space_group": "Pm", "cell": {"a": 5.56, "b": 7.869, "c": 5.578, "beta": 90.13}, "sites": [["La", "1a", 0, 0, 0], ["Cr", "2c", 0.0176, 0.2479, 0.5005], ["Cr", "2c", 0.5171, 0.248, 0.0012], ["Ac", "1a", 0.5066, 0, 0.5031], ["Ac", "1b", 0.0281, 0.5, 0.0016], ["Ac", "1b", 0.5292, 0.5, 0.4964], ["O", "1a", 0.0103, 0, 0.4395], ["O", "1a", 0.5398, 0, 0.047], ["O", "1b", 0.0261, 0.5, 0.5468], ["O", "1b", 0.5048, 0.5, 0.9538], ["O", "2c", 0.244, 0.2141, 0.7743], ["O", "2c", 0.287, 0.2695, 0.2704], ["O", "2c", 0.7516, 0.2276, 0.7351], ["O", "2c", 0.7851, 0.2778, 0.2336]]}}, "values": {"formation_energy_eV_per_atom": -3.193, "energy_above_hull_meV_per_atom": 4, "band_gap_eV": 2.89, "density_g_per_cm3": 8.33, "volume_Å3_per_atom": 12.16, "magnetic_order": "antiferromagnetic", "kind_of_order_is_decided_in_this_method": true, "net_moment_μB_per_formula_unit": 0.0, "formation_energy_with_spin_orbit_eV_per_atom": -3.189, "band_gap_with_spin_orbit_eV": 2.86, "dimensions_of_bonding": 3, "is_polar": true, "nearest_neighbours_Å": {"Cr–O": 1.96, "La–O": 2.47, "Ac–O": 2.56}, "neighbours": {"La": "12 O at 2.47 to 3.11 Å [LaO₁₂ cuboctahedron]", "Cr1 and Cr2": "6 O at 1.96 to 1.99 Å [CrO₆ octahedron]", "Ac1, Ac2 and Ac3": "12 O at 2.56 to 3.07 Å [AcO₁₂ cuboctahedron]", "O1": "2 Cr at 1.97 Å (161° apart), 2 La at 2.47 and 3.11 Å and 2 Ac at 2.74 and 2.85 Å", "O2": "2 Cr at 1.96 Å (164° apart), 2 Ac at 2.57 and 3.03 Å and 2 La at 2.61 and 2.97 Å", "O3 and O4": "2 Cr at 1.99 Å (165° apart) and 4 Ac at 2.56 to 3.03 Å", "O5 and O7": "2 Cr at 1.98 Å (164 to 172° apart), 1 La at 2.55 to 2.68 Å and 3 Ac at 2.65 to 3.07 Å", "O6": "2 Cr at 1.98 Å (172° apart), 3 Ac (1 at 2.65, 1 at 2.73 and 1 at 2.80 Å) and 1 La at 2.92 Å", "O8": "2 Cr at 1.98 Å (166° apart), 3 Ac (1 at 2.60, 1 at 2.64 and 1 at 2.99 Å) and 1 La at 2.89 Å"}, "shortest_distances_of_other_pairs_Å": {"La–Cr": 3.35, "Cr–Ac": 3.37, "Cr–Cr": 3.89, "La–Ac": 3.9, "Ac–Ac": 3.91}, "lowest_mixture_of_other_formulas": [{"formula": "AcCrO3", "space_group": "Pnma", "share_of_atoms": 0.75, "formation_energy_eV_per_atom": -3.197, "structure_is_by_analogy": true}, {"formula": "LaCrO3", "space_group": "Pnma", "share_of_atoms": 0.25, "formation_energy_eV_per_atom": -3.199, "structure_is_from": "the Materials Project"}], "energy_above_that_mixture_meV_per_atom": 4}, "notes_on_the_results": {"notes": ["Through its 12 O, La shares faces with 8 Cr and 6 Ac, and corners with 4 La and 8 Ac. Through its 6 O, each Cr shares faces with 2 La and 6 Ac, and corners with 6 Cr (Cr–O–Cr 161 to 172°). Through its 12 O, Ac1 shares faces with 4 La, 8 Cr and 2 Ac, and corners with 12 Ac. Through its 12 O, Ac2 shares faces with 2 La, 8 Cr and 4 Ac, and corners with 12 Ac. Through its 12 O, Ac3 shares faces with 8 Cr and 6 Ac, and corners with 8 La and 4 Ac.", "Occupations of the d shells' natural orbitals, out of 1 for each spin, with U = 1 eV on Cr: Cr1, majority 0.98 × 3, 0.30 × 2 and minority 0.24, 0.23, 0.11 × 3; Cr2, majority 0.98 × 3, 0.30 × 2 and minority 0.24, 0.23, 0.11 × 3.", "Whether the band gap is direct is left open, since the calculated cell is nearly 4 copies of a smaller one, whose bands it folds together."]}, "run_times": {"relaxation_and_ground_state": ["The learned potential PET-OMat, first guess at the structure, which DFT may not use (20 atoms): 9 s on 4 vCPUs (AMD EPYC).", "r²SCAN+U single point, 11 runs (20 atoms): from 39 s (24 k-points, light settings) to 2.4 min (36 k-points, spin-polarised) on 4 vCPUs (Intel Xeon), summing to 14 min.", "r²SCAN+U single point, 29 runs (spin-polarised): from 11 s (40 atoms, 12 k-points, light settings) to 2.9 min (20 atoms, 150 k-points) on 16 vCPUs, summing to 17 min.", "r²SCAN+U relaxation, 4 runs (20 atoms, spin-polarised): from 2.1 min (36 k-points, 7 steps) to 5.4 min (150 k-points, 2 steps) on 16 vCPUs (Intel Xeon), summing to 13 min.", "r²SCAN+U single point with band energies, 4 runs (20 atoms, spin-polarised): from 56 s (24 k-points, bands at 13 k-points) to 5.6 min (150 k-points, bands at 142 k-points) on 16 vCPUs, summing to 10 min.", "r²SCAN+U+SOC single point with band energies (20 atoms, 24 k-points, bands at 13 k-points): 4.3 min on 16 vCPUs (Intel Xeon).", "Together these used 13 vCPU-hours."]}}